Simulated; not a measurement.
{"fragment": "tailed-C7", "formula": "C7", "abbreviations": {"tailed-C7": "a ring of six bare carbon atoms with a seventh on it, C7"}, "face": "Ru(10-15)", "about": "Part of a survey of atoms and small clusters of C, B, Si and P, some with N or O, which a precursor or co-reactant might leave in the thermal atomic layer deposition of Ru on itself. The slab was cut from the crystal at rev-vdW-DF2's lattice (a = 2.711, c = 4.276 Å), and is 7.2 Å thick, with its lowest 50% of atoms held. It has narrow (0001) terraces, between steps of both close-packed sorts. In rev-vdW-DF2's tests of this slab with Cl, CO and an adatom, a finer k-mesh than the energies' moved an energy of adsorption by up to 0.01 eV (0.6%), a wider cell (where the site was the same) by 0.01 eV (0.6%), and more held layers by 0.13 eV (7.0%), where the percentages are of those energies' mean size.", "method": "Plane-wave PAW DFT. rev-vdW-DF2 made the structures and vibrations, from starts that learned potentials proposed, and r²SCAN+rVV10, optB88-vdW and RPBE are single points on those structures. optB88-vdW is close kin to rev-vdW-DF2, so their agreement shows little, and RPBE has no dispersion, so it binds large fragments too weakly. A star marks what is adsorbed. Each fragment is alone in its cell on a clean face, where a film that grows is crowded and rough. Energies are electronic, with no zero-point energy unless they say so. The slab is Ru80, with its lowest 40 atoms held, in a cell of 1.35 nm² by 22.5 Å, with a dipole correction. Its k-mesh is 2×2 shifted for structures and 3×3 for energies, which are extrapolated from a Gaussian smearing of 0.2 eV. Each energy had a search for lower electronic states. rev-vdW-DF2's also tested for a magnet, and the other methods have spin only where it found one. Free molecules and solids were relaxed in rev-vdW-DF2 too, in cells and meshes of their own, and each method has one cutoff for them and the slab. Atoms count as bonded within 1.22 times the sum of their covalent radii plus 0.1 Å, and hollows of different stacking aren't told apart. Wavenumbers are with the slab held still, so by the reduced mass the stretch of a bond to one of its atoms is too low, by up to about half where that atom is much the lighter.", "search": "The learned potential PET-MAD relaxed 112 starts, which were made by docking it at random sites. It then tried 96 changes to the lowest. Another learned potential relaxed 144 more starts. DFT relaxed 5 of the proposed structures.", "known_errors": ["Against 9 binding energies of H, O and small molecules on Ru, Rh and Ir, derived from measurements, the mean absolute error was 0.33 eV (29% of the mean size) in rev-vdW-DF2, 0.49 (43%) in r²SCAN+rVV10, 0.33 (29%) in optB88-vdW and 0.29 (25%) in RPBE. In rev-vdW-DF2, all of them were too strong. RPBE's error is mostly that of NH₃ and two alkanes, which it binds too weakly or not at all. In rev-vdW-DF2, 7 differences between them of over 0.2 eV (0.61 on average) were 25% off, and 100% had the right sign. So rev-vdW-DF2 missed our pass mark (0.2 eV and 25%, with differences under 50% off and 85% right in sign). Trends between faces are barely tested. No measured case had a halogen, a precursor or a large ligand, or was on Mo or a compound.", "No measured case had B, Si, P, a bare cluster or a C–C scission, and the error in an energy of formation grows with each atom.", "A random 75 early fragments were searched again, about three times as hard and from another seed. In rev-vdW-DF2 that found a state over 0.1 eV lower (3% of a mean formation energy) in 6 of them, by at most 0.8 eV. The larger ones among them had had about 50 to 65 starts on PET-MAD, where later ones have 112."], "first_starts_that_became_something_else_on_PET-MAD": {"cyclo[CCCCCCC]*": 2, "cyclo[C(CC)CCCC]*": 1}, "formation_energy_eV": {"reaction": "7 CH4(g) → tailed-C7* + 14 H2(g)", "rev-vdW-DF2": 10.33, "r²SCAN+rVV10": 11.43, "optB88-vdW": 10.68, "RPBE": 12.81, "range": "2.48 eV, 22% of their mean size (1.10 eV without RPBE)", "signs": "agree"}, "formation_energy_per_atom_eV": {"rev-vdW-DF2": 1.48, "r²SCAN+rVV10": 1.63, "optB88-vdW": 1.53, "RPBE": 1.83}, "in_rev-vdW-DF2": {"bonded": "C to 3 Ru (×3); C to 1 Ru; C to 2 Ru (×3)", "bonds_to_the_slab_Å": {"C1–Ru(s)": [2.02, 2.02, 2.15], "C2–Ru(s)": [2.07], "C3–Ru(s)": [2.19, 2.44, 2.44], "C4–Ru(s)": [2.05, 2.24], "C5–Ru(s)": [2.1, 2.1], "C6–Ru(s)": [2.05, 2.24], "C7–Ru(s)": [2.19, 2.44, 2.44]}, "own_bonds_Å": {"C1–C2": 1.45, "C2–C3": 1.52, "C3–C4": 1.42, "C4–C5": 1.43, "C5–C6": 1.43, "C2–C7": 1.52, "C6–C7": 1.42}, "bader_charge_e": -1.88, "bader_charges_e": {"C1": -0.44, "C2": -0.09, "C3": -0.22, "C4": -0.28, "C5": -0.35, "C6": -0.28, "C7": -0.22}, "work_function_eV": {"clean": 4.87, "with_it": 5.15}, "d_band_centre_of_the_bonded_atoms_when_clean_eV": -1.45, "largest_move_of_a_slab_atom_Å": 0.19, "wavenumbers_cm-1": "230 243 304 353 369 399 440 442 533 533 579 594 677 753 785 902 908 1031 1151 1191 1212", "poses_and_their_eV_above_it_on_the_structures_mesh": [["C to 3 Ru (×3); C to 1 Ru; C to 2 Ru (×3)", 0.0], ["C to 3 Ru (×3); C to 1 Ru; C to 2 Ru (×3)", 0.27], ["C to 4 Ru; C to 1 Ru (×2); C to 2 Ru (×2); C to 3 Ru (×2)", 0.42], ["C to 3 Ru (×2); C to 1 Ru; C to 2 Ru (×3)", 0.54], ["C to 2 Ru (×5); C to 1 Ru", 0.64]], "structure_Å": "C1 0.00 0.00 1.04; C2 1.44 0.16 1.07; C3 2.00 1.53 0.70; C4 3.41 1.60 0.68; C5 4.25 0.46 0.89; C6 3.67 -0.83 0.69; C7 2.28 -1.07 0.70; Ru(s) 0.87 0.09 -0.92; Ru(s) -1.29 1.21 0.07; Ru(s) -1.00 -1.46 0.06; Ru(s) 3.00 1.71 -1.51; Ru(s) 0.74 2.77 -0.60; Ru(s) 5.27 2.02 -0.08; Ru(s) 5.58 -0.85 -0.08; Ru(s) 3.29 -1.03 -1.51; Ru(s) 1.32 -2.54 -0.60"}, "run_times": ["a search for a fragment's poses with the learned potential PET-MAD (87 atoms): 495 s on 16 vCPUs (AMD EPYC).", "relaxations with a learned potential, and not DFT (87 atoms): 18 s on one shared H100.", "rev-vdW-DF2 relaxation of a slab, 6 runs (80 to 87 atoms): 45 to 562 s each on 16 vCPUs (AMD EPYC, Intel Xeon).", "rev-vdW-DF2 single point on a slab, with a search for lower electronic states, 3 runs (80 to 87 atoms): 29 to 412 s each on 16 vCPUs (AMD EPYC).", "r²SCAN+rVV10 single point on a slab, with a search for lower electronic states, 2 runs (80 to 87 atoms): 156 to 282 s each on 16 vCPUs (AMD EPYC, Intel Xeon).", "optB88-vdW single point on a slab, with a search for lower electronic states, 2 runs (80 to 87 atoms): 54 to 55 s each on 16 vCPUs (AMD EPYC).", "RPBE single point on a slab, with a search for lower electronic states, 2 runs (80 to 87 atoms): 37 to 52 s each on 16 vCPUs (AMD EPYC).", "rev-vdW-DF2 force constants of an adsorbate by finite differences in the DFT code, 2 runs (87 atoms): 548 to 2,379 s each on 16 vCPUs (AMD EPYC, Intel Xeon)."]}